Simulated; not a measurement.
{"material": "amorphous SiO₂/largely crystalline HfO₂ with an oxide layer of 50% Dy and 50% La, at 3.6×10¹⁴ cations/cm²", "family": "thinner and thicker dipole layers between amorphous silica and largely crystalline hafnia", "design": {"dopant": "La", "codopant": "Dy", "share": 50, "cations": 4}, "added_cations_1e14_per_cm2": {"Dy": 1.81, "La": 1.81}, "method": "Learned potentials made this structure. NEP89 quenched the two films, and PET-MAD relaxed them, and then, with every mass set to 25 u, melted the middle of the stack at 5000 K, held it at 3200 K for 4.5 ps, cooled it to 1400 K in 9 ps and then to 100 K, and relaxed it. r²SCAN in our DFT code at 500 eV (PAW, Γ point, dipole correction) then relaxed it for up to 12 steps, towards 0.12 eV/Å. Atoms tagged 0 stayed where the potentials put them, and those tagged 2 moved as one body. The undoped stacks' and crystalline oxides' values were calculated beforehand in our DFT code, with the same PAW files. A threshold shift is the vacuum step of a blank, which is the same stack with a layer of HfO₂, less this stack's. The learned potential is poor for open 4f shells, so it melted Y in place of Dy, and only the DFT relaxation tells the two apart. There Dy is trivalent, with its 4f electrons held in the core, so their levels are left out of the gap. The blank's layer has as many cations as this one. What HSE06 adds to the blank is taken from a blank with eight. No cell was tested for whether bonds still join the silica to the hafnia.", "check_against_measurements": "At this dose the method failed its check. With La, Al and Y, mean shifts from the blank were 0.165 V off, where predicting no shift gives 0.166, though the three came out in the measured order. From the stack with no layer, which wasn't the check's zero, they were 0.05 V off. The measured values were interpolated or scaled from other doses, and the other elements and quantities are unchecked at this one. Measured with Dy alone, in other stacks: about −0.25 V from a 1 nm cap, of which an unknown share reached the interface (Van Elshocht et al., Journal of Vacuum Science and Technology B 27, 209, 2009). Measured with La alone, in other stacks: −55 mV for each 10¹⁴/cm² (Suarez-Segovia et al., IEEE Electron Device Letters), and −0.35 V from a cap of unknown dose (Sato et al., VLSI Symposium 2008).", "limits": "There is no silicon channel, gate metal or fixed charge, and the layer was put at the interface by hand. The potentials have no explicit long-range electrostatics. PET-MAD's energies favour large dipoles more than r²SCAN's do, so it probably exaggerates differences between layers. The slab's free faces can set its gap. The melt's height is fixed by an assumed volume for each oxide, which the added thickness mostly repeats.", "note": "This is one small glass. Its step scatters from glass to glass by 0.6 to 1.2 V, depending on the layer, so only the mean of many is a prediction. A state's shares are as our DFT code divides it among the atoms, and another division would give other shares.", "caution": "Some of these results are doubtful; see the notes after them.", "zero_of_the_shifts": "The blank only adds HfO₂ to HfO₂, which should shift nothing, yet its vacuum step lies 0.21 ± 0.05 V from that of the stack with no layer, for an unknown cause. So the zero of these shifts is unsure by about that much, and those from the blank were mostly more negative than the measured ones.", "threshold_shift_of_all_cells_V": {"mean": -0.312, "standard_error": 0.072, "cells": 128, "mean_from_the_stack_with_no_layer": -0.099}, "r2SCAN": {"vacuum_step_hafnia_less_silica_eV": -1.098, "slab_gap_eV": 4.396, "highest_filled_state_shares": {"O": 0.95, "Si": 0.0, "Hf": 0.05, "Dy": 0.0, "La": 0.0}, "lowest_empty_state_shares": {"O": 0.26, "Si": 0.02, "Hf": 0.16, "Dy": 0.05, "La": 0.51}, "threshold_shift_V": -0.54, "largest_force_left_eV_per_angstrom": 0.095, "dopants": {"Dy": {"effective_coordination_number": 5.13, "oxygen_bond_angstrom": 2.271, "share_of_its_oxygens_on_Si": 0.44, "share_of_its_oxygens_on_Hf": 0.67}, "La": {"effective_coordination_number": 3.46, "oxygen_bond_angstrom": 2.32, "share_of_its_oxygens_on_Si": 0.71, "share_of_its_oxygens_on_Hf": 0.43}}, "Si_O_Si_bridges": 42, "oxygens_on_one_Si": 12, "O_O_bonds": 0}, "HSE06_on_that_structure": {"vacuum_step_hafnia_less_silica_eV": -1.204, "slab_gap_eV": 5.511}, "structure_from_the_learned_potentials": {"cell_angstrom": [10.5, 10.5, 28.0], "elements": "O O Si O Si O Si O O O O Si O Si O O Si O O O O O O Si O O O O Si O O O Si Si Si O O Si O O Si O Si O O Si Si O O Si O Si Si O Si Si O O O O O O O O O O O Si O O Si Si O O Hf Hf O O O Hf Hf O O O O Hf Hf O Hf O Hf Hf O O O O O O O Hf Hf O O O O O O O O O Hf Hf O O O Hf Hf O O Hf O Hf O O O O Hf O Hf Hf O Hf Hf O O O O O Hf O Hf O O O O Dy O O O Dy La La O O", "tags": "0000110011101101010100000011000010000101101100111010111101000110010010101112212211121221222121112122111121111221121212222122211122211222121212211111111111", "positions_angstrom": [[2.664, 7.051, 7.567], [5.564, 3.476, 8.038], [6.219, 0.589, 7.068], [2.446, 10.055, 8.978], [4.601, 2.319, 11.761], [6.83, 10.104, 10.238], [6.163, 3.412, 6.538], [1.375, 8.033, 5.534], [4.812, 5.456, 16.879], [6.933, 6.573, 10.238], [0.133, 3.14, 15.152], [8.824, 4.387, 7.356], [5.466, 5.872, 12.177], [7.046, 9.153, 14.35], [7.292, 1.156, 8.18], [1.229, 0.85, 11.012], [5.41, 6.345, 6.044], [4.205, 6.917, 9.967], [6.736, 7.254, 5.735], [9.21, 10.182, 9.4], [0.376, 8.959, 7.786], [8.032, 5.595, 8.036], [9.531, 3.603, 8.596], [0.558, 3.048, 8.618], [3.46, 4.846, 8.617], [6.916, 9.828, 6.334], [8.644, 9.22, 14.614], [6.883, 9.9, 12.909], [0.179, 8.973, 6.187], [4.008, 6.889, 5.35], [3.392, 2.081, 8.638], [5.607, 4.732, 5.72], [1.501, 2.363, 11.445], [7.649, 8.38, 6.526], [3.836, 6.4, 8.494], [9.908, 4.815, 6.215], [5.872, 1.86, 6.071], [10.135, 8.844, 9.251], [5.21, 6.528, 7.643], [0.5, 2.967, 12.538], [10.074, 8.899, 15.255], [7.77, 8.082, 8.136], [5.479, 6.959, 10.99], [9.472, 7.35, 9.633], [9.162, 8.438, 5.888], [3.307, 0.58, 8.016], [8.04, 6.842, 9.072], [0.75, 8.85, 10.4], [4.913, 0.705, 11.632], [0.934, 4.253, 6.11], [3.01, 2.482, 12.069], [4.21, 3.451, 8.902], [7.913, 0.655, 9.618], [10.067, 9.077, 16.88], [1.929, 9.927, 10.598], [5.982, 9.962, 11.576], [0.987, 2.714, 5.488], [4.838, 3.246, 10.41], [1.383, 4.032, 7.639], [1.86, 5.415, 5.476], [4.829, 0.07, 7.764], [1.213, 3.206, 10.077], [8.054, 1.932, 10.609], [2.594, 0.757, 6.561], [7.766, 3.491, 6.556], [10.434, 7.337, 14.985], [0.278, 0.039, 5.681], [2.464, 6.873, 5.947], [5.351, 8.467, 11.557], [0.528, 1.597, 7.87], [0.158, 3.965, 13.783], [1.073, 1.298, 6.34], [4.744, 1.858, 16.841], [1.194, 5.193, 14.036], [8.984, 5.461, 18.542], [2.397, 8.751, 22.229], [0.927, 8.754, 20.836], [2.161, 3.523, 18.762], [8.898, 8.762, 20.628], [2.399, 1.749, 22.228], [8.86, 8.576, 18.521], [10.096, 10.394, 19.015], [5.328, 8.654, 17.332], [1.252, 0.003, 22.65], [8.108, 7.264, 16.886], [2.398, 5.247, 22.226], [10.315, 3.501, 21.113], [2.289, 4.662, 16.56], [7.652, 5.253, 22.213], [3.696, 7.0, 22.599], [5.061, 7.002, 21.123], [1.07, 0.023, 17.237], [3.695, 0.0, 22.604], [10.102, 1.539, 17.09], [6.594, 7.562, 14.445], [10.079, 5.201, 16.8], [8.898, 1.752, 20.631], [2.731, 9.418, 16.574], [0.93, 5.25, 20.83], [5.059, 0.002, 21.126], [3.32, 5.228, 18.39], [0.778, 9.909, 14.867], [2.297, 10.461, 18.818], [2.421, 7.0, 17.747], [3.644, 8.756, 20.643], [4.807, 0.137, 18.905], [10.159, 7.052, 19.012], [4.789, 3.56, 18.811], [6.611, 4.595, 15.206], [6.173, 8.753, 20.83], [5.062, 3.501, 21.123], [0.714, 3.336, 17.072], [9.793, 3.496, 18.837], [6.176, 1.75, 20.836], [9.139, 4.557, 13.415], [10.317, 7.002, 21.112], [3.518, 8.732, 18.354], [8.948, 7.005, 22.581], [6.505, 10.5, 22.648], [7.65, 8.753, 22.215], [8.901, 5.254, 20.628], [6.219, 6.855, 17.715], [1.251, 3.502, 22.65], [8.947, 0.004, 22.591], [3.648, 1.748, 20.642], [2.082, 1.749, 16.9], [5.991, 0.235, 17.217], [7.219, 4.857, 17.857], [7.653, 1.751, 22.219], [10.313, 0.004, 21.116], [3.696, 3.497, 22.599], [3.395, 1.83, 18.488], [8.802, 1.507, 18.529], [6.176, 5.253, 20.829], [6.506, 3.505, 22.644], [1.254, 6.999, 22.644], [7.491, 7.104, 19.214], [8.946, 3.503, 22.584], [1.656, 6.311, 15.664], [3.647, 5.248, 20.643], [5.928, 3.605, 16.941], [0.929, 1.753, 20.834], [6.507, 7.004, 22.643], [7.64, 10.235, 18.277], [5.672, 2.947, 12.777], [5.093, 5.959, 14.32], [7.224, 2.074, 17.393], [4.648, 6.904, 19.059], [6.193, 10.109, 15.329], [8.571, 5.842, 15.232], [2.948, 9.454, 14.157], [7.466, 3.779, 11.732], [3.194, 7.134, 14.69], [2.747, 9.477, 11.908]]}, "structure_after_r2SCAN": {"cell_angstrom": [10.5, 10.5, 28.0], "elements": "O O Si O Si O Si O O O O Si O Si O O Si O O O O O O Si O O O O Si O O O Si Si Si O O Si O O Si O Si O O Si Si O O Si O Si Si O Si Si O O O O O O O O O O O Si O O Si Si O O Hf Hf O O O Hf Hf O O O O Hf Hf O Hf O Hf Hf O O O O O O O Hf Hf O O O O O O O O O Hf Hf O O O Hf Hf O O Hf O Hf O O O O Hf O Hf Hf O Hf Hf O O O O O Hf O Hf O O O O Dy O O O Dy La La O O", "tags": "0000110011101101010100000011000010000101101100111010111101000110010010101112212211121221222121112122111121111221121212222122211122211222121212211111111111", "positions_angstrom": [[2.664, 7.051, 7.567], [5.564, 3.476, 8.038], [6.219, 0.589, 7.068], [2.446, 10.055, 8.978], [4.524, 2.26, 11.723], [6.746, 10.015, 10.086], [6.163, 3.412, 6.538], [1.375, 8.033, 5.534], [4.713, 5.618, 16.603], [6.91, 6.61, 10.213], [0.14, 3.242, 14.957], [8.824, 4.387, 7.356], [5.423, 5.831, 12.113], [6.984, 9.302, 14.176], [7.292, 1.156, 8.18], [1.13, 0.832, 10.98], [5.41, 6.345, 6.044], [4.183, 6.949, 9.952], [6.736, 7.254, 5.735], [9.188, 10.152, 9.41], [0.376, 8.959, 7.786], [8.032, 5.595, 8.036], [9.531, 3.603, 8.596], [0.558, 3.048, 8.618], [3.46, 4.846, 8.617], [6.916, 9.828, 6.334], [8.549, 9.477, 14.541], [6.903, 10.011, 12.718], [0.179, 8.973, 6.187], [4.008, 6.889, 5.35], [3.392, 2.081, 8.638], [5.607, 4.732, 5.72], [1.444, 2.34, 11.403], [7.649, 8.38, 6.526], [3.836, 6.4, 8.494], [9.908, 4.815, 6.215], [5.872, 1.86, 6.071], [10.121, 8.825, 9.244], [5.21, 6.528, 7.643], [0.414, 3.032, 12.405], [10.014, 9.072, 15.053], [7.77, 8.082, 8.136], [5.463, 6.947, 10.96], [9.472, 7.328, 9.624], [9.162, 8.438, 5.888], [3.307, 0.58, 8.016], [8.035, 6.84, 9.068], [0.738, 8.83, 10.388], [4.85, 0.674, 11.467], [0.934, 4.253, 6.11], [2.939, 2.384, 12.066], [4.21, 3.451, 8.902], [7.873, 0.601, 9.606], [10.044, 9.181, 16.684], [1.888, 9.935, 10.562], [5.926, 9.945, 11.445], [0.987, 2.714, 5.488], [4.79, 3.249, 10.429], [1.383, 4.032, 7.639], [1.86, 5.415, 5.476], [4.829, 0.07, 7.764], [1.27, 3.196, 10.037], [7.977, 1.833, 10.646], [2.594, 0.757, 6.561], [7.766, 3.491, 6.556], [10.317, 7.511, 14.723], [0.278, 0.039, 5.681], [2.464, 6.873, 5.947], [5.336, 8.438, 11.584], [0.528, 1.597, 7.87], [0.118, 4.088, 13.613], [1.073, 1.298, 6.34], [4.638, 2.01, 16.584], [1.132, 5.337, 13.813], [8.862, 5.609, 18.296], [2.27, 8.909, 21.984], [0.799, 8.912, 20.59], [2.056, 3.686, 18.542], [8.77, 8.92, 20.383], [2.272, 1.907, 21.983], [8.759, 8.727, 18.28], [9.977, 10.553, 18.776], [5.233, 8.802, 17.125], [1.124, 0.16, 22.404], [8.008, 7.423, 16.685], [2.271, 5.405, 21.981], [10.188, 3.658, 20.868], [2.168, 4.842, 16.341], [7.524, 5.41, 21.968], [3.569, 7.158, 22.353], [4.934, 7.159, 20.878], [0.965, 0.197, 17.055], [3.568, 0.158, 22.359], [9.99, 1.697, 16.866], [6.603, 7.694, 14.262], [9.937, 5.341, 16.536], [8.771, 1.909, 20.386], [2.661, 9.613, 16.395], [0.802, 5.408, 20.585], [4.932, 0.159, 20.88], [3.209, 5.384, 18.138], [0.719, 10.072, 14.669], [2.194, 10.629, 18.623], [2.314, 7.17, 17.507], [3.516, 8.913, 20.398], [4.714, 0.305, 18.657], [10.039, 7.192, 18.77], [4.674, 3.73, 18.544], [6.55, 4.75, 14.962], [6.046, 8.91, 20.584], [4.935, 3.658, 20.877], [0.613, 3.503, 16.871], [9.673, 3.655, 18.603], [6.048, 1.907, 20.591], [9.088, 4.657, 13.29], [10.189, 7.159, 20.866], [3.419, 8.882, 18.135], [8.821, 7.162, 22.336], [6.378, 10.657, 22.402], [7.523, 8.91, 21.969], [8.774, 5.411, 20.383], [6.119, 6.999, 17.518], [1.124, 3.659, 22.404], [8.819, 0.162, 22.346], [3.52, 1.906, 20.397], [1.979, 1.909, 16.694], [5.88, 0.386, 16.975], [7.081, 5.014, 17.64], [7.526, 1.908, 21.974], [10.186, 0.162, 20.871], [3.568, 3.655, 22.353], [3.299, 1.994, 18.25], [8.684, 1.659, 18.282], [6.048, 5.41, 20.583], [6.379, 3.663, 22.399], [1.126, 7.156, 22.399], [7.381, 7.259, 19.002], [8.819, 3.661, 22.339], [1.548, 6.489, 15.425], [3.52, 5.405, 20.397], [5.834, 3.758, 16.682], [0.802, 1.91, 20.588], [6.38, 7.161, 22.397], [7.55, 10.383, 17.973], [5.541, 2.805, 12.826], [5.008, 6.166, 14.207], [7.108, 2.225, 17.147], [4.527, 7.045, 18.816], [5.986, 10.213, 15.07], [8.467, 6.065, 14.972], [2.974, 9.69, 14.05], [7.381, 3.64, 11.882], [3.106, 7.334, 14.526], [2.767, 9.514, 11.824]]}, "notes_on_the_results": {"known_limit": "Where our DFT code holds a lanthanide's 4f shell in the core, it uses pslibrary's PAW files with an added f projector. That projector was set by agreement with VASP, so a repeat in VASP isn't wholly independent. "}, "run_times": ["melt and quench of 2 cells with the learned potential PET-MAD, 64 runs (154 atoms): 1,974 to 5,751 s each on 4 vCPUs (AMD EPYC, Intel Xeon).", "r²SCAN relaxation in our DFT code, 128 runs (154 atoms): 101 to 719 s each on 16 vCPUs (AMD EPYC, Intel Xeon).", "HSE06 single point in our DFT code, 4 runs (154 atoms): 476 to 935 s each on 16 vCPUs (AMD EPYC, Intel Xeon)."]}